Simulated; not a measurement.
{"formula": "Tl2Cd3Br8", "space_group": "C2/m", "property": "Bader charges", "method": {"name": "r²SCAN+rVV10, with Bader's analysis of the density", "program": "our DFT code", "known_error": "In our tests on over 100 crystals, our DFT code's and VASP's mean charges of an element differed by 0.01 e in the median, and by about 0.3 e at most, in perchlorates, where our DFT code's match a calculation with all the electrons."}, "notes": ["A Bader charge is not an oxidation state: in a salt it's usually smaller, and in an alloy it also counts how the atoms share the space.", "Our own script averages the atoms' charges, and gives any maximum of the density on a bond between two like atoms of a non-metal or metalloid to those atoms.", "The values leave out spin–orbit coupling.", "The remaining notes are on the crystal's structure and ground state.", "Without spin–orbit coupling, the gap in r²SCAN+rVV10 of a halide of Tl or Pb is typically about 10% too narrow.", "With spin–orbit coupling a gap in r²SCAN+rVV10 is usually too narrow, so it needn't be nearer the real one than the gap without."], "structure": {"cell": {"a": 15.87, "b": 8.057, "c": 7.083, "beta": 107.26}, "sites": [["Tl", "4i", 0.2608, 0, 0.8332], ["Cd", "2a", 0, 0, 0], ["Cd", "4h", 0, 0.259, 0.5], ["Br", "4i", 0.1027, 0, 0.4015], ["Br", "4i", 0.3874, 0, 0.5513], ["Br", "8j", 0.0996, 0.2404, 0.8943]], "relaxed_in": "r²SCAN+rVV10", "starting_structure": "a calculated one from the Alexandria database"}, "values": {"mean_charges_e": {"Tl": 0.71, "Cd": 1.09, "Br": -0.59}, "mean_basin_volumes_Å3": {"Tl": 33.3, "Cd": 17.1, "Br": 36.9}}, "ground_state": {"method": "r²SCAN+rVV10", "program": "our DFT code", "energy_above_hull_meV_per_atom": 49, "magnetic_order": "none"}, "notes_on_the_results": {"notes": ["The basins leave out 4% of the cell, where the density is under 0.001 electrons per bohr³."]}, "run_times": {"this_property": ["Our DFT code, r²SCAN+rVV10 single point with Bader charges (13 atoms, 100 k-points): 18 s on 16 vCPUs (Intel Xeon)."]}}